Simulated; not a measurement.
{"material": "amorphous Fe₇₀B₂₅Co₅", "nominal_atomic_percent": {"B": 25.0, "Co": 5.0, "Fe": 70.0}, "how_its_cells_were_made": "The learned potential PET-OMat-S 1.0 cooled 4 melts of about 100 atoms (starting temperature 2500 to 2600 K) at 68 to 72 K/ps, with its pressure corrected to DFT's, to 45% of their starting temperature, and then to 300 K in a few ps. VASP, in r²SCAN at one k-point, with collinear spin from a ferromagnetic start, then relaxed each glass's atoms and volume at 0 K. So fast a quench leaves more disorder than a real glass has, and the composition may really crystallise or unmix.", "cell": "Number 4 of 4. One cell's values scatter about the glass's.", "atoms_in_the_cell": {"B": 25, "Co": 5, "Fe": 70}, "structure": {"method": "A learned potential's quench, relaxed in r²SCAN by VASP.", "cubic_cell_side_angstrom": 10.052, "positions_angstrom": {"B": [[4.83, 5.52, 4.47], [2.98, 0.92, 4.93], [2.59, 9.44, 2.31], [6.36, 2.13, 9.4], [8.95, 0.51, 0.29], [9.87, 6.12, 8.7], [2.8, 2.32, 3.62], [2.37, 1.7, 9.06], [8.13, 4.15, 6.89], [5.02, 3.72, 6.98], [1.95, 4.7, 5.99], [2.78, 5.82, 9.93], [5.25, 0.66, 9.32], [0.14, 2.43, 4.01], [3.95, 4.44, 0.45], [0.32, 7.34, 1.46], [9.5, 0.77, 6.53], [7.05, 4.4, 2.32], [9.5, 9.67, 3.14], [9.85, 3.65, 0.73], [6.23, 2.89, 2.27], [6.64, 5.76, 1.4], [6.39, 8.65, 6.2], [0.95, 3.74, 7.0], [9.73, 6.63, 4.63]], "Co": [[3.73, 7.52, 9.04], [5.69, 1.23, 1.22], [1.94, 9.75, 8.7], [5.21, 9.4, 7.71], [2.71, 5.14, 1.78]], "Fe": [[6.94, 2.69, 5.86], [0.08, 7.75, 7.27], [0.56, 9.46, 1.17], [4.35, 2.47, 5.3], [3.08, 8.97, 4.47], [5.79, 8.69, 9.92], [6.47, 6.43, 3.55], [4.64, 6.66, 0.97], [6.64, 3.9, 8.3], [9.67, 3.97, 8.58], [6.18, 5.22, 6.13], [8.86, 7.71, 9.98], [8.03, 5.99, 7.81], [9.64, 1.51, 2.11], [5.01, 8.74, 2.57], [3.54, 6.79, 3.44], [0.89, 1.82, 7.63], [7.63, 8.37, 7.91], [1.85, 5.62, 7.98], [8.74, 0.99, 4.45], [1.07, 8.31, 3.44], [5.0, 7.55, 5.18], [5.92, 3.97, 0.47], [7.46, 0.33, 6.47], [3.29, 0.86, 7.12], [7.05, 8.99, 4.13], [1.19, 3.41, 2.36], [0.36, 1.83, 9.89], [1.35, 0.69, 3.57], [8.9, 7.76, 2.9], [7.95, 2.55, 0.7], [5.91, 3.77, 4.15], [9.65, 9.81, 8.46], [3.92, 2.92, 1.97], [4.37, 5.06, 8.6], [4.96, 4.92, 2.46], [6.4, 6.37, 9.45], [2.95, 4.43, 4.12], [8.89, 5.39, 2.48], [6.31, 1.29, 3.64], [1.74, 2.49, 5.39], [9.46, 8.91, 5.24], [0.47, 4.46, 4.46], [1.35, 9.92, 6.07], [5.56, 7.1, 7.44], [8.29, 5.09, 0.14], [9.37, 2.83, 5.93], [7.75, 9.96, 1.86], [2.24, 1.33, 1.28], [1.26, 7.65, 9.42], [3.82, 5.51, 6.26], [8.32, 3.1, 3.35], [2.03, 3.67, 9.81], [4.21, 2.47, 9.54], [9.92, 5.46, 6.52], [1.77, 6.8, 5.34], [3.03, 3.24, 7.4], [5.6, 1.73, 7.52], [7.28, 0.28, 9.23], [7.03, 7.71, 1.58], [8.3, 2.04, 8.03], [3.64, 9.68, 0.38], [3.97, 0.75, 3.07], [0.66, 5.57, 0.47], [1.05, 6.07, 2.96], [3.01, 8.18, 6.94], [7.79, 7.21, 5.67], [2.45, 7.57, 1.39], [8.19, 4.99, 4.84], [5.02, 0.05, 5.39]]}}, "density": {"method": "The volume that VASP's r²SCAN gave after the learned potential's quench.", "known_error": "Against 31 measured amorphous metals it was 3% high on average, and its root-mean-square error in a change was 9%.", "g_per_cm3": 7.32}}